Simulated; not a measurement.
{"formula": "C16H38I2N4O2", "space_group": "P-1", "property": "relaxed structure and formation energy", "method": {"name": "r²SCAN+rVV10", "program": "dft", "known_error": "On molecular and organic crystals with hydrogen in our tests, none with a Hubbard U, it put 14 formation energies 0.1 eV per atom below their measured enthalpies, and made volumes 5% too small, on average. Its competing phases and elements may have used any of our builds. Put on one zero, their energies agreed within 0.13 meV per atom in nine of ten, but about one magnetic run in fifty ended in another state."}, "notes": ["The values with spin–orbit coupling rest on a further run, with no atom moved. All the others leave it out.", "The hull is built from a list of measured and predicted phases of these elements, in the same method. Most of those were relaxed by a learned potential and then loosely by DFT, which in a few left the potential's cell as it was.", "The formation energy leaves out zero-point energy, which matters with so much hydrogen, and in our tests those of compounds rich in N–H bonds lay 0.06 to 0.19 eV per atom below their measured enthalpies.", "The cohesive energy is relative to free atoms, and not to free molecules.", "An organic compound can lie far above the hull and still keep, since its bonds change only over high barriers.", "The groups are judged by their atoms' distances, and leave out bonds to metals.", "A label such as C1 counts that element's sites, in the structure's order.", "The formation energy is relative to graphite, H₂ molecules, O₂ molecules, N₂ molecules and solid I₂.", "Our list of phases has no other structure of this formula, so none was compared.", "In a crystal of molecules, the gap in r²SCAN+rVV10 was typically 35 to 45% narrower than by G₀W₀ in our tests.", "With spin–orbit coupling a gap in r²SCAN+rVV10 is usually too narrow, so it needn't be nearer the real one than the gap without."], "values": {"formation_energy_eV_per_atom": -0.261, "energy_above_hull_meV_per_atom": 91, "cohesive_energy_eV_per_atom": 4.13, "band_gap_eV": 3.95, "gap_is_direct": false, "least_direct_gap_eV": 3.97, "density_g_per_cm3": 1.77, "volume_Å3_per_atom": 8.67, "magnetic_order": "none", "formation_energy_with_spin_orbit_eV_per_atom": -0.261, "band_gap_with_spin_orbit_eV": 3.76, "least_direct_gap_with_spin_orbit_eV": 3.78, "covalent_groups_of_non_metals_per_formula_unit": {"C16H34N4": 1, "H2O": 2}, "dimensions_of_bonding": 0, "is_polar": false, "nearest_neighbours_Å": {"H–O": 0.97, "H–N": 1.03, "C–H": 1.09, "C–N": 1.28, "H–I": 2.55}, "neighbours": {"C1": "2 H at 1.10 Å (105° apart) and 2 C at 1.51 and 1.53 Å (C–C–C 118°)", "C2": "1 N at 1.28 Å and 2 C at 1.50 and 1.51 Å", "C3": "1 N at 1.52 Å and 3 C (2 at 1.52 and 1 at 1.53 Å)", "C4, C7 and C8": "3 H at 1.09 to 1.10 Å and 1 C at 1.50 to 1.52 Å", "C5 and C6": "2 H at 1.09 to 1.10 Å (108 to 109° apart), 1 N at 1.45 to 1.49 Å and 1 C at 1.51 Å (N–C–C 110°)", "H1 and H7": "1 O at 0.97 to 0.98 Å, facing 1 I at 2.55 to 2.58 Å (O–H···I 169 to 176°)", "H2, H3, H4, H5, H8, H9, H10, H11, H13, H14, H15, H16, H17, H18 and H19": "1 C at 1.09 to 1.10 Å", "H6": "1 N at 1.05 Å, facing 1 N at 1.88 Å (N–H···N 137°)", "H12": "1 N at 1.03 Å, facing 1 I at 2.89 Å (N–H···I 143°)", "O": "2 H at 0.97 and 0.98 Å (102° apart)", "N1": "2 C at 1.28 and 1.45 Å (121° apart)", "N2": "2 H at 1.03 and 1.05 Å (109° apart) and 2 C at 1.49 and 1.52 Å (C–N–C 118°)", "I": "2 H at 2.55 and 2.58 Å (93° apart)"}, "lowest_mixture_of_other_formulas": [{"formula": "CH4", "space_group": "I-43m", "share_of_atoms": 0.403, "formation_energy_eV_per_atom": -0.258, "structure_is_from": "the Materials Project"}, {"formula": "NH3·H2O", "space_group": "Pbca", "share_of_atoms": 0.226, "formation_energy_eV_per_atom": -0.675}, {"formula": "NH4I", "space_group": "P4/nmm", "share_of_atoms": 0.194, "formation_energy_eV_per_atom": -0.499, "structure_is_from": "the Materials Project"}, {"formula": "C", "share_of_atoms": 0.177}], "energy_above_that_mixture_meV_per_atom": 91}, "structure": {"cell": {"a": 8.445, "b": 8.52, "c": 8.604, "alpha": 76, "beta": 65.67, "gamma": 74.51}, "sites": [["C", "2i", 0.044, 0.3291, 0.2088], ["C", "2i", 0.1248, 0.6881, 0.6374], ["C", "2i", 0.218, 0.2812, 0.2389], ["C", "2i", 0.2211, 0.3866, 0.3573], ["C", "2i", 0.2501, 0.972, 0.2403], ["C", "2i", 0.2778, 0.8065, 0.3498], ["C", "2i", 0.2864, 0.5834, 0.6662], ["C", "2i", 0.3722, 0.2972, 0.0669], ["H", "2i", 0.0244, 0.768, 0.1361], ["H", "2i", 0.035, 0.4577, 0.1464], ["H", "2i", 0.0491, 0.2603, 0.1135], ["H", "2i", 0.1286, 0.9921, 0.2162], ["H", "2i", 0.1217, 0.3665, 0.4868], ["H", "2i", 0.1195, 0.1076, 0.4424], ["H", "2i", 0.1872, 0.8027, 0.9786], ["H", "2i", 0.1956, 0.5154, 0.3013], ["H", "2i", 0.2759, 0.5899, 0.7955], ["H", "2i", 0.2898, 0.4543, 0.6638], ["H", "2i", 0.3069, 0.7127, 0.2696], ["H", "2i", 0.3425, 0.0797, 0.3689], ["H", "2i", 0.3613, 0.9794, 0.1176], ["H", "2i", 0.3511, 0.3572, 0.3672], ["H", "2i", 0.3641, 0.2366, 0.9727], ["H", "2i", 0.3941, 0.7949, 0.381], ["H", "2i", 0.3668, 0.4282, 0.0162], ["H", "2i", 0.4091, 0.6188, 0.5715], ["H", "2i", 0.4984, 0.2467, 0.0835], ["O", "2i", 0.1442, 0.7148, 0.072], ["N", "2i", 0.1183, 0.7867, 0.5013], ["N", "2i", 0.2356, 0.1053, 0.3321], ["I", "2i", 0.2809, 0.045, 0.745]], "relaxed_in": "r²SCAN+rVV10", "before_relaxation": {"source": "a measured one from the Crystallography Open Database", "space_group": "P-1", "cell": {"a": 8.41, "b": 8.725, "c": 8.772, "alpha": 74.67, "beta": 66.27, "gamma": 75.81}, "sites": [["C", "2i", 0.0486, 0.3257, 0.2094], ["C", "2i", 0.1167, 0.6933, 0.6357], ["C", "2i", 0.2247, 0.2774, 0.2341], ["C", "2i", 0.2383, 0.3777, 0.3454], ["C", "2i", 0.2419, 0.9771, 0.2424], ["C", "2i", 0.2653, 0.8134, 0.3514], ["C", "2i", 0.2788, 0.5876, 0.6592], ["C", "2i", 0.374, 0.2955, 0.0621], ["H", "2i", 0.025, 0.77, 0.133], ["H", "2i", 0.0396, 0.4401, 0.1526], ["H", "2i", 0.0506, 0.2619, 0.1304], ["H", "2i", 0.1296, 0.9954, 0.2238], ["H", "2i", 0.1477, 0.3583, 0.4586], ["H", "2i", 0.149, 0.099, 0.424], ["H", "2i", 0.171, 0.795, 0.996], ["H", "2i", 0.2212, 0.4921, 0.2948], ["H", "2i", 0.278, 0.5881, 0.7711], ["H", "2i", 0.2804, 0.4774, 0.6507], ["H", "2i", 0.288, 0.7286, 0.286], ["H", "2i", 0.329, 0.084, 0.351], ["H", "2i", 0.3389, 0.9822, 0.1306], ["H", "2i", 0.3548, 0.3473, 0.3544], ["H", "2i", 0.3579, 0.2384, 0.9882], ["H", "2i", 0.368, 0.8019, 0.3841], ["H", "2i", 0.3734, 0.4098, 0.0105], ["H", "2i", 0.3836, 0.6283, 0.5712], ["H", "2i", 0.4866, 0.2498, 0.077], ["O", "2i", 0.1274, 0.718, 0.078], ["N", "2i", 0.1077, 0.7934, 0.5038], ["N", "2i", 0.2414, 0.1036, 0.3274], ["I", "2i", 0.2854, 0.0391, 0.7425]]}}, "measured": ["Measured at 120 K: a = 8.410 Å, b = 8.725 Å, c = 8.772 Å, α = 74.67°, β = 66.27° and γ = 75.81° (Kennedy et al., Acta Crystallographica E, 2011; COD 2229488). The relaxed volume is 4.2% smaller. In the measured cell, the relaxed fractional coordinates put every atom but H within 0.16 Å of its measured place, and every H within 0.27 Å. A measured place of H is often rough, above all where it was found with X-rays, which hardly see H and put it too near the atom that it is bonded to."], "notes_on_the_results": {"notes": ["DFT reaches this structure both by itself and after a learned potential has taken the relaxation's first steps. No distortion of lower symmetry was looked for, except any that an order of spins or orbitals brings, so the crystal may be unstable against one.", "The strongest bonds, judged by their lengths, form separate C₁₆H₃₄N₄ and H₂O groups and single I atoms, and the shortest contact between those is H–H at 2.05 Å. That joins two of one kind of part, and not parts of different kinds. Between atoms other than H it is C–O at 3.35 Å.", "No moments survive from a start with parallel spins.", "The band gap is indirect, from the zone-boundary point k = (0.5, 0, 0.5) to a point near k = (0.6, 0.56, 0.31). The least direct gap lies at the zone-boundary point k = (0.5, 0.5, 0.5). Here k is in the reciprocal axes of the conventional cell."]}, "run_times": {"relaxation_and_ground_state": ["The learned potential PET-MAD, first guess at the structure, which DFT may not use (62 atoms): 37 s on 4 vCPUs (AMD EPYC).", "r²SCAN+rVV10 single point, 3 runs (62 atoms): from 9 s (18 k-points) to 20 s (3×3×3 k-mesh, spin-polarised) on 16 vCPUs (AMD EPYC), summing to 48 s.", "r²SCAN+rVV10 relaxation, 3 runs (62 atoms): from 21 s (80 k-points, 2 steps) to 36 s (3×3×3 k-mesh, 13 steps) on 16 vCPUs (AMD EPYC), summing to 80 s.", "r²SCAN+rVV10 single point with band energies, 2 runs (62 atoms, 3×3×3 k-mesh): 19 s (bands at 59 k-points) and 23 s (bands at 94 k-points) on 16 vCPUs (AMD EPYC).", "r²SCAN+rVV10+SOC single point with band energies, 2 runs (62 atoms, 18 k-points): 20 s (bands at 13 k-points) and 23 s (with a search for the band edges over many further k-points) on 16 vCPUs (AMD EPYC).", "Together these used 59 vCPU-minutes."]}}